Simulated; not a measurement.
{"material": "amorphous SiO₂/largely crystalline HfO₂ with an oxide layer of 75% Sn and 25% Tc", "family": "dipole layers between amorphous silica and largely crystalline hafnia", "design": {"dopant": "Tc", "codopant": "Sn", "share": 75}, "added_cations_1e14_per_cm2": {"Sn": 5.44, "Tc": 1.81}, "method": "Learned potentials made this structure. NEP89 quenched the two films, and PET-MAD relaxed them, and then, with every mass set to 25 u, melted the middle of the stack at 5000 K, held it at 3200 K for 4.5 ps, cooled it to 1400 K in 9 ps and then to 100 K, and relaxed it. r²SCAN at 500 eV (PAW, Γ point, dipole correction) then relaxed it for up to 12 steps, towards 0.12 eV/Å. Atoms tagged 0 stayed where the potentials put them, and those tagged 2 moved as one body. The undoped stacks' and crystalline oxides' values were calculated beforehand in the DFT code, with the same PAW files. A threshold shift is the vacuum step of a blank, which is the same stack with a layer of HfO₂, less this stack's. In trials with Tc alone, no chain of bonds joined the silica to the hafnia in 8 of 11 cells. The shift of such a cell is that of two separate faces with the oxide between them, and not of a bonded gate stack.", "check_against_measurements": "This method missed its check: for six elements, differences between mean shifts were 0.32 V off, where 0.25 was allowed and predicting no change gives 0.44. That supports a large change's direction, and not its size. The other quantities are unchecked. No measured shift was compared for Sn. No measured shift was compared for Tc.", "limits": "There is no silicon channel, gate metal or fixed charge, and the layer was put at the interface by hand. The potentials have no explicit long-range electrostatics. PET-MAD's energies favour large dipoles more than r²SCAN's do, so it probably exaggerates differences between layers. The slab's free faces can set its gap. The melt's height is fixed by an assumed volume for each oxide, which the added thickness mostly repeats.", "note": "This is one small glass. Its step scatters from glass to glass by 0.6 to 1.2 V, depending on the layer, so only the mean of many is a prediction. A state's shares are as the DFT code divides it among the atoms, and another division would give other shares.", "zero_of_the_shifts": "The blank only adds HfO₂ to HfO₂, which should shift nothing, yet its vacuum step lies 0.26 ± 0.05 V from that of the stack with no layer, for an unknown cause. So the zero of these shifts is unsure by about that much, and those from the blank were mostly more negative than the measured ones.", "threshold_shift_of_all_cells_V": {"mean": 0.016, "standard_error": 0.079, "cells": 110, "mean_from_the_stack_with_no_layer": 0.303}, "r2SCAN": {"vacuum_step_hafnia_less_silica_eV": -2.623, "slab_gap_eV": 1.574, "highest_filled_state_shares": {"Si": 0.03, "O": 0.96, "Hf": 0.0, "Sn": 0.01, "Tc": 0.0}, "lowest_empty_state_shares": {"Si": 0.0, "O": 0.49, "Hf": 0.02, "Sn": 0.01, "Tc": 0.48}, "threshold_shift_V": 1.079, "largest_force_left_eV_per_angstrom": 0.305, "dopants": {"Sn": {"effective_coordination_number": 4.75, "oxygen_bond_angstrom": 2.013, "share_of_its_oxygens_on_Si": 0.27, "share_of_its_oxygens_on_Hf": 0.45}, "Tc": {"effective_coordination_number": 3.75, "oxygen_bond_angstrom": 1.722, "share_of_its_oxygens_on_Si": 0.0, "share_of_its_oxygens_on_Hf": 0.33}}, "Si_O_Si_bridges": 45, "oxygens_on_one_Si": 6, "O_O_bonds": 0}, "structure_from_the_learned_potentials": {"cell_angstrom": [10.5, 10.5, 30.0], "elements": "Si O Si Si Si O O O O Si O O Si O O O O O Si O O Si O O Si Si O Si O Si O O O O Si O O Si O Si O O O Si Si O Si Si Si O Si O O O Si O O O O O O O O Si O O O O O Si O O Hf O Hf O O O O O O Hf O O O Hf Hf O Hf O O Hf Hf Hf O O Hf O Hf O O Hf Hf Hf O Hf O O O Hf O O Hf Hf Hf O O O O O O Hf O O Hf O O O O O O O O O O Hf O O Hf Hf O O O O Sn O O O O O O Sn O Sn O O O O O O Tc O Sn O O O Sn O O Sn Tc", "tags": "000010011100010000011100110110011101101110000110110000111001101111001000221212122212212122222111211121122122221122122121122111222221111112111111111111111111111111111111111", "positions_angstrom": [[8.664, 9.329, 6.2], [10.185, 8.838, 6.139], [7.684, 6.596, 6.053], [7.259, 2.282, 8.478], [7.797, 8.804, 11.615], [2.057, 10.131, 6.121], [5.978, 1.662, 7.685], [2.385, 5.958, 11.176], [3.397, 4.992, 17.823], [2.747, 2.352, 9.083], [9.453, 3.037, 5.206], [3.985, 9.291, 7.596], [4.941, 5.082, 6.226], [10.12, 10.155, 9.542], [10.035, 4.465, 7.455], [1.264, 8.725, 8.184], [8.048, 9.364, 7.72], [1.68, 3.224, 8.252], [7.469, 8.053, 8.519], [3.75, 9.922, 12.546], [3.557, 7.32, 9.359], [2.127, 9.858, 12.352], [6.226, 5.941, 5.71], [8.746, 0.332, 5.589], [5.196, 4.339, 9.158], [3.828, 6.468, 10.721], [8.416, 2.32, 7.363], [9.167, 0.65, 10.428], [4.134, 3.14, 9.269], [5.539, 1.998, 6.139], [4.389, 0.881, 5.869], [0.004, 5.964, 12.273], [0.291, 7.544, 10.245], [7.91, 1.342, 9.644], [3.386, 0.126, 6.91], [2.157, 2.03, 10.541], [0.419, 4.96, 9.854], [2.026, 5.938, 6.073], [8.615, 10.198, 11.611], [4.827, 9.048, 11.712], [6.701, 3.684, 9.109], [6.88, 1.986, 5.216], [7.811, 8.13, 5.451], [4.512, 8.522, 8.897], [0.859, 4.606, 8.369], [10.074, 1.823, 11.066], [1.047, 2.045, 11.733], [1.22, 8.806, 6.563], [0.781, 6.141, 10.914], [4.932, 5.309, 10.427], [9.922, 4.499, 5.826], [8.8, 5.603, 5.43], [1.813, 5.718, 7.674], [5.887, 7.891, 8.378], [8.45, 6.96, 14.01], [1.062, 3.384, 12.59], [4.452, 7.468, 11.825], [4.932, 5.23, 7.829], [3.539, 5.602, 5.607], [1.858, 9.492, 10.778], [1.437, 0.777, 12.684], [0.9, 5.006, 5.31], [4.772, 9.512, 10.147], [0.752, 8.988, 9.69], [7.791, 8.189, 10.094], [3.215, 7.417, 18.946], [4.967, 3.49, 5.915], [1.839, 7.519, 5.82], [1.525, 8.743, 13.342], [8.409, 1.913, 5.792], [7.998, 6.759, 7.667], [3.024, 1.074, 8.153], [6.16, 5.166, 23.268], [7.272, 3.416, 22.978], [4.476, 10.416, 20.585], [9.994, 10.413, 22.78], [3.432, 5.062, 20.486], [7.603, 1.667, 24.792], [8.913, 3.734, 18.69], [4.794, 1.663, 24.744], [9.992, 3.409, 22.776], [3.496, 10.413, 24.367], [7.779, 0.057, 19.464], [2.024, 10.412, 22.975], [7.274, 10.418, 22.978], [3.976, 8.78, 17.477], [0.909, 1.663, 23.257], [5.891, 5.149, 21.102], [0.91, 8.663, 23.26], [2.352, 8.664, 24.79], [2.351, 1.666, 24.783], [8.748, 3.413, 24.365], [0.91, 5.162, 23.258], [9.987, 3.557, 20.663], [8.634, 5.124, 20.776], [10.249, 3.243, 15.141], [6.161, 8.667, 23.266], [3.396, 1.795, 20.295], [1.889, 5.298, 19.107], [1.357, 5.935, 14.637], [4.744, 10.416, 22.784], [4.467, 6.891, 20.666], [4.746, 3.341, 20.692], [8.748, 10.415, 24.367], [7.605, 5.164, 24.794], [1.73, 8.679, 19.709], [10.046, 1.664, 24.737], [4.795, 5.164, 24.743], [2.023, 6.913, 22.976], [6.158, 1.666, 23.267], [8.559, 8.674, 20.892], [5.321, 9.711, 18.837], [3.497, 6.912, 24.368], [3.494, 3.413, 24.367], [9.489, 0.009, 20.767], [9.991, 6.912, 22.776], [4.794, 8.663, 24.74], [3.294, 8.745, 21.052], [2.351, 5.163, 24.789], [0.886, 4.979, 17.214], [5.774, 1.558, 21.138], [8.75, 6.913, 24.368], [7.604, 8.669, 24.794], [0.647, 1.597, 21.068], [7.188, 5.313, 19.215], [2.842, 10.193, 18.878], [4.743, 6.914, 22.783], [10.046, 5.161, 24.733], [4.743, 3.413, 22.785], [2.023, 3.415, 22.972], [10.046, 8.658, 24.736], [8.572, 9.473, 17.333], [5.859, 6.892, 19.254], [5.434, 7.848, 16.758], [6.175, 3.34, 19.199], [7.094, 8.615, 19.432], [0.686, 5.24, 21.103], [7.272, 6.917, 22.984], [1.632, 1.411, 19.178], [9.698, 6.905, 20.661], [7.008, 5.182, 17.234], [8.68, 1.967, 20.657], [4.369, 5.406, 15.111], [5.881, 8.7, 21.117], [0.023, 4.617, 13.72], [5.533, 2.085, 16.486], [2.998, 2.159, 17.615], [6.34, 9.223, 12.194], [9.519, 7.736, 14.995], [0.316, 10.243, 19.282], [6.947, 7.145, 14.565], [10.11, 3.4, 17.058], [0.52, 8.625, 21.253], [0.943, 7.985, 15.015], [8.463, 7.717, 12.573], [3.795, 10.375, 16.142], [0.605, 9.65, 16.362], [9.095, 0.254, 15.022], [8.717, 5.365, 14.072], [0.398, 1.523, 17.401], [3.925, 1.641, 16.244], [8.483, 1.672, 17.159], [2.669, 5.565, 16.099], [3.323, 2.398, 14.872], [0.663, 6.996, 19.212], [8.361, 7.006, 19.059], [5.989, 6.154, 15.91], [1.032, 3.412, 19.271], [2.49, 7.664, 16.311], [7.591, 1.978, 18.933], [9.598, 0.104, 16.59]]}, "structure_after_r2SCAN": {"cell_angstrom": [10.5, 10.5, 30.0], "elements": "Si O Si Si Si O O O O Si O O Si O O O O O Si O O Si O O Si Si O Si O Si O O O O Si O O Si O Si O O O Si Si O Si Si Si O Si O O O Si O O O O O O O O Si O O O O O Si O O Hf O Hf O O O O O O Hf O O O Hf Hf O Hf O O Hf Hf Hf O O Hf O Hf O O Hf Hf Hf O Hf O O O Hf O O Hf Hf Hf O O O O O O Hf O O Hf O O O O O O O O O O Hf O O Hf Hf O O O O Sn O O O O O O Sn O Sn O O O O O O Tc O Sn O O O Sn O O Sn Tc", "tags": "000010011100010000011100110110011101101110000110110000111001101111001000221212122212212122222111211121122122221122122121122111222221111112111111111111111111111111111111111", "positions_angstrom": [[8.664, 9.329, 6.2], [10.185, 8.838, 6.139], [7.684, 6.596, 6.053], [7.259, 2.282, 8.478], [7.777, 8.806, 11.606], [2.057, 10.131, 6.121], [5.978, 1.662, 7.685], [2.378, 5.98, 11.206], [3.113, 4.676, 17.807], [2.747, 2.35, 9.078], [9.453, 3.037, 5.206], [3.985, 9.291, 7.596], [4.941, 5.082, 6.226], [10.11, 10.144, 9.542], [10.035, 4.465, 7.455], [1.264, 8.725, 8.184], [8.048, 9.364, 7.72], [1.68, 3.224, 8.252], [7.469, 8.053, 8.519], [3.742, 9.918, 12.545], [3.551, 7.328, 9.372], [2.129, 9.827, 12.304], [6.226, 5.941, 5.71], [8.746, 0.332, 5.589], [5.192, 4.338, 9.156], [3.824, 6.469, 10.724], [8.416, 2.32, 7.363], [9.154, 0.636, 10.416], [4.126, 3.143, 9.284], [5.539, 1.998, 6.139], [4.389, 0.881, 5.869], [-0.008, 5.957, 12.283], [0.287, 7.555, 10.276], [7.898, 1.33, 9.646], [3.386, 0.126, 6.91], [2.158, 2.007, 10.538], [0.426, 4.964, 9.862], [2.026, 5.938, 6.073], [8.617, 10.185, 11.612], [4.825, 9.054, 11.706], [6.697, 3.68, 9.118], [6.88, 1.986, 5.216], [7.811, 8.13, 5.451], [4.512, 8.522, 8.897], [0.859, 4.606, 8.369], [10.064, 1.806, 11.057], [1.041, 1.999, 11.713], [1.22, 8.806, 6.563], [0.778, 6.144, 10.919], [4.921, 5.308, 10.432], [9.922, 4.499, 5.826], [8.8, 5.603, 5.43], [1.813, 5.718, 7.674], [5.887, 7.891, 8.378], [8.371, 6.876, 13.962], [1.047, 3.326, 12.6], [4.453, 7.474, 11.83], [4.932, 5.23, 7.829], [3.539, 5.602, 5.607], [1.881, 9.498, 10.73], [1.415, 0.725, 12.668], [0.9, 5.006, 5.31], [4.771, 9.514, 10.148], [0.746, 8.984, 9.676], [7.78, 8.183, 10.098], [2.872, 7.148, 18.875], [4.967, 3.49, 5.915], [1.839, 7.519, 5.82], [1.547, 8.64, 13.235], [8.409, 1.913, 5.792], [7.998, 6.759, 7.667], [3.024, 1.074, 8.153], [5.709, 4.893, 23.19], [6.82, 3.143, 22.9], [4.062, 10.16, 20.556], [9.542, 10.141, 22.702], [3.041, 4.785, 20.419], [7.151, 1.394, 24.714], [8.598, 3.527, 18.572], [4.342, 1.391, 24.666], [9.541, 3.136, 22.698], [3.044, 10.14, 24.289], [7.519, -0.268, 19.137], [1.572, 10.14, 22.897], [6.822, 10.146, 22.9], [3.705, 8.508, 17.467], [0.457, 1.39, 23.179], [5.477, 4.862, 21.049], [0.459, 8.391, 23.181], [1.9, 8.392, 24.711], [1.899, 1.393, 24.705], [8.296, 3.141, 24.287], [0.458, 4.889, 23.18], [9.572, 3.28, 20.557], [8.238, 4.865, 20.701], [10.037, 3.15, 15.035], [5.709, 8.395, 23.188], [2.995, 1.529, 20.27], [1.522, 5.037, 19.043], [1.278, 5.717, 14.58], [4.293, 10.144, 22.706], [4.074, 6.601, 20.604], [4.409, 3.071, 20.608], [8.296, 10.143, 24.288], [7.153, 4.892, 24.716], [1.354, 8.426, 19.622], [9.594, 1.392, 24.658], [4.343, 4.892, 24.664], [1.571, 6.641, 22.898], [5.706, 1.394, 23.189], [8.14, 8.439, 20.821], [4.956, 9.494, 18.844], [3.045, 6.64, 24.29], [3.042, 3.141, 24.289], [9.11, -0.252, 20.622], [9.539, 6.64, 22.698], [4.342, 8.39, 24.661], [2.864, 8.475, 20.985], [1.9, 4.89, 24.71], [0.649, 4.761, 17.143], [5.358, 1.275, 21.082], [8.298, 6.641, 24.289], [7.152, 8.397, 24.715], [0.228, 1.33, 20.982], [6.837, 5.03, 19.134], [2.498, 9.923, 18.776], [4.291, 6.641, 22.705], [9.594, 4.889, 24.655], [4.291, 3.141, 22.706], [1.572, 3.142, 22.893], [9.594, 8.386, 24.657], [8.587, 9.388, 16.867], [5.493, 6.592, 19.236], [5.347, 7.733, 16.884], [5.91, 3.067, 19.186], [6.682, 8.355, 19.381], [0.27, 4.97, 21.009], [6.821, 6.644, 22.905], [1.312, 1.166, 19.119], [9.301, 6.657, 20.572], [6.719, 4.934, 17.146], [8.281, 1.668, 20.42], [4.257, 5.319, 15.121], [5.461, 8.433, 21.059], [-0.132, 4.508, 13.624], [5.77, 1.409, 17.043], [3.038, 1.88, 17.639], [6.33, 9.244, 12.205], [9.52, 7.543, 14.93], [-0.018, 10.025, 19.15], [6.905, 7.127, 14.612], [9.871, 3.197, 16.953], [0.096, 8.394, 21.143], [0.934, 7.768, 14.82], [8.391, 7.694, 12.573], [3.715, 10.154, 16.112], [0.676, 9.489, 16.125], [9.306, 0.324, 14.725], [8.556, 5.269, 13.927], [0.429, 1.38, 17.196], [4.134, 1.322, 16.448], [8.516, 1.51, 17.016], [2.531, 5.322, 16.068], [3.941, 2.25, 15.074], [0.305, 6.736, 19.15], [7.988, 6.772, 18.98], [5.873, 6.106, 15.867], [0.674, 3.146, 19.198], [2.385, 7.426, 16.225], [7.28, 1.686, 18.607], [9.707, -0.004, 16.298]]}, "run_times": ["melt and quench of 2 cells with the learned potential PET-MAD, 64 runs (171 atoms): 4,347 to 7,940 s each on 4 vCPUs (AMD EPYC).", "r²SCAN relaxation, 126 runs (171 atoms): 133 to 1,594 s each on 16 vCPUs (AMD EPYC, Intel Xeon).", "HSE06 single point, 4 runs (171 atoms): 742 to 1,314 s each on 16 vCPUs (AMD EPYC)."]}